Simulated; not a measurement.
{"property": "core-level binding energies and their shifts (XPS)", "surface": "hydroxylated monoclinic HfO₂(-111), with 2.3 terminal OH and 2.3 bridging OH per nm²", "species": "TaCl5 (tantalum pentachloride), adsorbed whole. Its Ta is bonded to 1 O of the surface; 2 of its Cl are each bonded to 1 Hf of the surface. It accepts 1 hydrogen bond. Within the slab 1 Hf–O and 1 O–H bonds opened and 1 Hf–O and 1 O–H bonds formed.", "structure_from": "r²SCAN+rVV10 in our DFT code relaxed it, after a search with a learned potential. It's the lowest structure found in which the adsorbate stays whole, and its reactions, which may lead lower, weren't searched for. In that functional it lies at -2.99 eV from the clean slab and the free adsorbate.", "series": ["Core levels after adsorption of compounds of Ta on hydroxylated monoclinic HfO₂(-111), with 2.3 terminal OH and 2.3 bridging OH per nm², changing the ligands", "Core levels after adsorption of the compounds MCl5 on hydroxylated monoclinic HfO₂(-111), with 2.3 terminal OH and 2.3 bridging OH per nm², changing the central atom M", "Core levels after adsorption of TaCl5 on hydroxylated crystalline oxides, changing the oxide", "Core levels after adsorption of TaCl5 on hydroxylated HfO₂, changing its form and face", "Core levels after adsorption of TaCl5 on the metals, nitrides and oxides that meet in selective deposition, changing the surface", "Core levels after adsorption of TaCl5 on monoclinic HfO₂(-111), changing how the surface is ended"], "slab": "The slab was cut from the bulk crystal, with 3 trilayers, of which the lowest is held. Water was split on it, at places that were sought with the learned potential PET-MAD and ranked in r²SCAN+rVV10. Its back has the same ending, which is held too. Here its cell has 12 H, 78 O, 36 Hf, Ta and 5 Cl in all, on 1.31 nm², which makes 0.76 of the added species per nm². A terminal OH can lean over to bridge two Hf at almost no change of energy, so an adsorbate can move it. On the like face of ZrO₂ every OH is bridging.", "definition": "A binding energy is the energy that takes one electron out of that atom's core shell, with the other electrons relaxed and the nuclei held, as in the main line of an X-ray photoelectron spectrum (XPS). It counts from the clean face's vacuum level, with the substrate's own lines held where they are on the clean face, as spectra are aligned in practice. A measured spectrum counts from the sample's Fermi level, and so lies several eV lower, so it's the distances between the lines here, the substrate's included, that compare with one. A shift is this line less the other, so that a positive one is a higher binding energy. Its initial-state part is the change in the depth of the shell's Kohn–Sham level without a hole, and its final-state part is the rest, which is negative where the hole is better screened. Satellites, multiplets and vibrations are left out.", "method": "Plane-wave PAW DFT in VASP 6.6.1, in r²SCAN, HSE06 and PBEsol, all on that one structure, with a cutoff of 450 eV, real-space projectors, Gaussian smearing of 0.05 eV, the Γ point, and the Coulomb kernel cut off across the vacuum. The PAW files are H, O, Hf_sv_GW, Ta_pv and Cl_GW. Each energy is the difference of two self-consistent total energies, with and without the hole (ΔSCF). The hole is spherical and has no spin, and the rest of the core is frozen. The runs have no spin. The electron leaves the slab. Our own classical correction turns the thin slab, with a hole in every cell, into a thick solid with one hole. It treats the hole as a charge in a layered dielectric (after Komsa and Pasquarello, Phys. Rev. Lett. 110, 095505, 2013), whose permittivity is the slab's own answer to a field in r²SCAN. With a hole the bands' fillings are held, with few or no empty bands, so VASP's warnings of too few bands and of their order are expected. The energy is minimised until a step gains under 3 meV, or for at most 16 steps (twice, if those still gain over 30), in PBEsol from the ground state's orbitals, and then in each other functional from the last one's. That aims at the state which grows out of the ground state, though where the hole pulls an empty level down, electrons can drift into it. Charges are Bader's, from critic2, and count the hole's own. They're only a rough guide to a shift, since a hole makes its atom's basin swell, and the border between two atoms of one element moves easily. So a species' gain of Bader electrons overstates what the hole draws from the slab, most of all where its atom is bonded to the surface. A bond here is a distance within about 0.4 Å of the sum of two covalent radii.", "scale": "The calculation gives only differences, so each functional is made to match one measured line of each element, which no shift depends on: Ta 4f7/2 at 21.6 eV from the Fermi level in tantalum (as given by the X-Ray Data Booklet), with HSE06 made to match r²SCAN on TaCl5 gas instead; Cl 2p3/2 at 207.39 eV in HCl gas (as given by Beach, 1985); Hf 4f7/2 at 14.2 eV from the Fermi level in hafnium (as given by the X-Ray Data Booklet), with HSE06 made to match r²SCAN on HfCl4 gas instead; O 1s at 539.9 eV in H2O gas (as given by Ozaki et al., 2016). ", "known_errors": "Our lab check was on OH, water and small molecules on oxides, half of them on TiO₂. r²SCAN missed 14 measured shifts between two lines of one element in one sample by 0.30 eV on average, or 11% of their mean size (HSE06 by 0.31 eV and PBEsol by 0.29 eV), and by 1.1 at most, and had the right sign in 14 of the 14 of 0.2 eV or more. It missed 4 distances between lines of unlike elements by 0.34 eV on average, or 0.16% (HSE06 by 0.26 eV and PBEsol by 0.53 eV), and by 0.5 at most. That met our own marks. It had no case like this one, with such a species on this sort of substrate, so these values' errors may be larger. A transition metal's own line in a compound is less sure: r²SCAN missed 6 measured shifts of Ti, Cr, Fe and Co between gases by 0.45 eV on average, or 18% (HSE06 by 0.30 eV). The scale of Ta and Hf is set in a metallic crystal, and carries over to other materials less well. On such scales r²SCAN's binding energies of gases were off from measurements by -0.1 to +0.1 eV for Sn, -1.2 to -0.3 eV for Ti, -1.1 to -0.3 eV for Cr, +0.3 to +0.4 eV for Fe and +0.2 to +0.9 eV for Co (at most 0.3%), and no other element was tested. A distance between such a line and another element's has that error too, and shifts between like compounds should be surer. On the molecules by which we chose the PAW files, r²SCAN's shifts differed on average from those of all-electron PySCF, whose whole core relaxes, by 0.19 eV for Ta (6%; 3 molecules; 0.07 eV in the final-state part alone), 0.09 eV for Cl (3%; 7 molecules; 0.03 eV in the final-state part alone), 0.04 eV for Hf (2%; 3 molecules; 0.25 eV in the final-state part alone) and 0.03 eV for O (2%; 8 molecules; 0.05 eV in the final-state part alone). In tests on a few insulators and semiconductors, a line moved by 0.03 eV on average and 0.16 at most with the holes twice as far apart, at the same coverage (21 holes, in PBEsol); by 0.03 eV on average and 0.10 at most with a thicker slab (9 holes, in PBEsol); by 0.01 eV on average and 0.08 at most with a finer k-mesh (15 holes, in PBEsol); by 0.03 eV on average and 0.13 at most with a cutoff of 600 eV and exact projectors (9 holes, in r²SCAN). Between our thin slabs of one compound, the distance of the substrate's own lines from each other varies by up to about 0.4 eV (0.7 in SrTiO₃). No shift of a surface species from a free molecule was checked against measurements, and such a one also has the error of the face's vacuum level. The lines are for this coverage, and include the field of the species in the other cells. In three PBEsol tests outside metals, a quarter of the coverage moved a line by 0.14 to 0.37 eV, or 14 to 27% of the species' change to the vacuum level. A line also depends on its structure: bonds 0.02 Å shorter moved one molecule's Hf 4f by 0.22 eV.", "substrate": {"about": "Its own lines are of a hole on one atom near the clean slab's middle, which is only 5 Å under its outermost atoms, moved by their initial-state shifts to the mean of that element's atoms there.", "binding_energy_eV": {"Hf 4f7/2": {"r²SCAN": 21.33, "HSE06": 21.31, "PBEsol": 20.97}, "O 1s": {"r²SCAN": 535.2, "HSE06": 535.2, "PBEsol": 535.35}}, "standard_deviation_of_those_atoms'_levels_in_r²SCAN_eV": {"Hf": 0.05, "O": 0.21}, "electronic_permittivity_in_the_slab's_middle_in_r²SCAN": 4.5, "change_of_the_vacuum_level_from_the_clean_face's_in_r²SCAN_eV": 0.62}, "lines": [{"line": "Ta 4f7/2", "atom": "Ta1", "which_is": "Ta in TaCl5, bonded to 5 Cl, and to O of the surface", "atoms_like_it_with_itself": 1, "bond_lengths_ang": {"Cl": [2.32, 2.33, 2.34, 2.48, 2.53], "surface O": [1.87]}, "height_over_the_clean_face's_outermost_heavy_atom_ang": 1.3, "doubt": "Its energy was slow to settle, probably as electrons drifted into a level that the hole pulls down. So every functional's value may include some or all of that transfer, and a measured line may be split, or lie higher. ", "binding_energy_eV": {"r²SCAN": 31.95, "HSE06": 32.05, "PBEsol": 31.29}, "shifts": [{"from": "free TaCl5's Ta bonded to 5 Cl", "eV": {"r²SCAN": -1.9, "HSE06": -1.8, "PBEsol": -1.96}, "initial-state_part_in_r²SCAN_eV": -0.64, "final-state_part_in_r²SCAN_eV": -1.26}], "in_r²SCAN": {"bader_charge_without_and_with_the_hole_e": [2.62, 2.34], "species'_gain_of_bader_electrons_with_the_hole": 0.41, "correction_for_the_hole's_images_already_included_eV": 2.72}}, {"line": "Cl 2p3/2", "atom": "Cl2", "which_is": "Cl in TaCl5, bonded to Ta, and to Hf of the surface", "atoms_like_it_with_itself": 1, "bond_lengths_ang": {"Ta": [2.53], "surface Hf": [2.89]}, "height_over_the_clean_face's_outermost_heavy_atom_ang": 0.7, "binding_energy_eV": {"r²SCAN": 203.8, "HSE06": 203.82, "PBEsol": 203.77}, "shifts": [{"from": "free TaCl5's Cl bonded to Ta (the mean of 5 such atoms, at 205.97 eV in r²SCAN, which lie from 205.54 to 206.26)", "eV": {"r²SCAN": -2.17, "HSE06": -2.18, "PBEsol": -2.19}, "initial-state_part_in_r²SCAN_eV": -1.07, "final-state_part_in_r²SCAN_eV": -1.1}], "in_r²SCAN": {"bader_charge_without_and_with_the_hole_e": [-0.66, 0.02], "species'_gain_of_bader_electrons_with_the_hole": 0.16, "correction_for_the_hole's_images_already_included_eV": 2.66}}, {"line": "Cl 2p3/2", "atom": "Cl3", "which_is": "Cl in TaCl5, bonded to Ta, and to Hf of the surface", "atoms_like_it_with_itself": 1, "bond_lengths_ang": {"Ta": [2.48], "surface Hf": [2.62]}, "height_over_the_clean_face's_outermost_heavy_atom_ang": 1.0, "binding_energy_eV": {"r²SCAN": 204.23, "HSE06": 204.28, "PBEsol": 204.21}, "shifts": [{"from": "free TaCl5's Cl bonded to Ta (the mean of 5 such atoms, at 205.97 eV in r²SCAN, which lie from 205.54 to 206.26)", "eV": {"r²SCAN": -1.74, "HSE06": -1.72, "PBEsol": -1.75}, "initial-state_part_in_r²SCAN_eV": -0.66, "final-state_part_in_r²SCAN_eV": -1.08}], "in_r²SCAN": {"bader_charge_without_and_with_the_hole_e": [-0.61, 0.04], "species'_gain_of_bader_electrons_with_the_hole": 0.18, "correction_for_the_hole's_images_already_included_eV": 2.68}}, {"line": "Cl 2p3/2", "atom": "Cl4", "which_is": "Cl in TaCl5, bonded to Ta", "atoms_like_it_with_itself": 1, "bond_lengths_ang": {"Ta": [2.33]}, "height_over_the_clean_face's_outermost_heavy_atom_ang": 3.4, "binding_energy_eV": {"r²SCAN": 203.63, "HSE06": 203.69, "PBEsol": 203.63}, "shifts": [{"from": "free TaCl5's Cl bonded to Ta (the mean of 5 such atoms, at 205.97 eV in r²SCAN, which lie from 205.54 to 206.26)", "eV": {"r²SCAN": -2.34, "HSE06": -2.31, "PBEsol": -2.33}, "initial-state_part_in_r²SCAN_eV": -1.31, "final-state_part_in_r²SCAN_eV": -1.03}], "in_r²SCAN": {"bader_charge_without_and_with_the_hole_e": [-0.55, 0.09], "species'_gain_of_bader_electrons_with_the_hole": 0.24, "correction_for_the_hole's_images_already_included_eV": 2.91}}, {"line": "Cl 2p3/2", "atom": "Cl5", "which_is": "Cl in TaCl5, bonded to Ta", "atoms_like_it_with_itself": 2, "bond_lengths_ang": {"Ta": [2.32]}, "height_over_the_clean_face's_outermost_heavy_atom_ang": 1.6, "binding_energy_eV": {"r²SCAN": 204.07, "HSE06": 204.12, "PBEsol": 204.04}, "shifts": [{"from": "free TaCl5's Cl bonded to Ta (the mean of 5 such atoms, at 205.97 eV in r²SCAN, which lie from 205.54 to 206.26)", "eV": {"r²SCAN": -1.89, "HSE06": -1.89, "PBEsol": -1.93}, "initial-state_part_in_r²SCAN_eV": -0.8, "final-state_part_in_r²SCAN_eV": -1.09}], "in_r²SCAN": {"bader_charge_without_and_with_the_hole_e": [-0.53, 0.09], "species'_gain_of_bader_electrons_with_the_hole": 0.18, "range_of_the_like_atoms'_initial-state_shifts_from_this_one_eV": [0.0, 0.25], "correction_for_the_hole's_images_already_included_eV": 2.76}}, {"line": "Hf 4f7/2", "atom": "Hf6", "which_is": "surface Hf bonded to 6 O, and to Cl of the species", "atoms_like_it_with_itself": 2, "bond_lengths_ang": {"O": [2.05, 2.07, 2.1, 2.15, 2.23, 2.28], "species Cl": [2.62]}, "height_over_the_clean_face's_outermost_heavy_atom_ang": -1.6, "binding_energy_eV": {"r²SCAN": 21.53, "HSE06": 21.54, "PBEsol": 21.15}, "shifts": [{"from": "the substrate's own line", "eV": {"r²SCAN": 0.21, "HSE06": 0.23, "PBEsol": 0.17}, "initial-state_part_in_r²SCAN_eV": 0.22, "final-state_part_in_r²SCAN_eV": -0.01}], "in_r²SCAN": {"bader_charge_without_and_with_the_hole_e": [2.64, 2.77], "correction_for_the_hole's_images_already_included_eV": 2.44}}, {"line": "O 1s", "atom": "O7", "which_is": "surface O bonded to 2 Hf, and to Ta of the species", "atoms_like_it_with_itself": 1, "bond_lengths_ang": {"Hf": [2.17, 2.28], "species Ta": [1.87]}, "height_over_the_clean_face's_outermost_heavy_atom_ang": -0.6, "binding_energy_eV": {"r²SCAN": 535.89, "HSE06": 535.9, "PBEsol": 535.96}, "shifts": [{"from": "the substrate's own line", "eV": {"r²SCAN": 0.68, "HSE06": 0.7, "PBEsol": 0.61}, "initial-state_part_in_r²SCAN_eV": 0.78, "final-state_part_in_r²SCAN_eV": -0.1}], "in_r²SCAN": {"bader_charge_without_and_with_the_hole_e": [-1.2, -0.76], "correction_for_the_hole's_images_already_included_eV": 2.63}}, {"line": "O 1s", "atom": "O8", "which_is": "surface O bonded to 2 H and Hf", "atoms_like_it_with_itself": 1, "bond_lengths_ang": {"H": [0.97, 0.97], "Hf": [2.26]}, "hydrogen_bonds": ["donated to Cl, 2.18 Å from the H"], "height_over_the_clean_face's_outermost_heavy_atom_ang": 0.4, "binding_energy_eV": {"r²SCAN": 538.86, "HSE06": 538.88, "PBEsol": 538.72}, "shifts": [{"from": "the substrate's own line", "eV": {"r²SCAN": 3.66, "HSE06": 3.68, "PBEsol": 3.38}, "initial-state_part_in_r²SCAN_eV": 1.66, "final-state_part_in_r²SCAN_eV": 2.0}], "in_r²SCAN": {"bader_charge_without_and_with_the_hole_e": [-1.3, -0.89], "correction_for_the_hole's_images_already_included_eV": 2.6}}, {"line": "Hf 4f7/2", "atom": "Hf9", "which_is": "surface Hf bonded to 7 O", "atoms_like_it_with_itself": 1, "bond_lengths_ang": {"O": "2.05 to 2.26"}, "height_over_the_clean_face's_outermost_heavy_atom_ang": -1.8, "binding_energy_eV": {"r²SCAN": 21.51, "HSE06": 21.5, "PBEsol": 21.13}, "shifts": [{"from": "the substrate's own line", "eV": {"r²SCAN": 0.18, "HSE06": 0.2, "PBEsol": 0.16}, "initial-state_part_in_r²SCAN_eV": 0.1, "final-state_part_in_r²SCAN_eV": 0.08}], "in_r²SCAN": {"bader_charge_without_and_with_the_hole_e": [2.67, 2.82], "correction_for_the_hole's_images_already_included_eV": 2.38}}], "agreement_of_the_functionals": {"shifts_whose_sign_they_agree_on": 9, "shifts_whose_sign_they_disagree_on": 0, "their_mean_span": "0.09 eV, or 5% of the shifts' mean size"}, "clean_face's_top_atoms'_binding_energies_in_r²SCAN_eV": ["O bonded to H and Hf, 0.0 Å deep: 535.96", "Hf bonded to 7 O, 1.9 Å deep: 21.28", "Hf bonded to 7 O, 2.2 Å deep: 21.59", "O bonded to H and 2 Hf, 0.6 Å deep: 536.22", "O bonded to 3 Hf, 1.3 Å deep: 534.75", "O bonded to 3 Hf, 1.2 Å deep: 535.15", "Hf bonded to 6 O, 1.9 Å deep: 21.52", "O bonded to 4 Hf, 2.8 Å deep: 535.51", "O bonded to 3 Hf, 2.0 Å deep: 534.75", "O bonded to 3 Hf, 1.7 Å deep: 535.11", "O bonded to 3 Hf, 3.2 Å deep: 535.19"], "structure": {"about": "In Å, with z along the outward normal. The atoms with lines are numbered, and the rest of the species and the slab's nearest atoms follow.", "cell_ang": [[11.87, 0.0, 0.0], [-4.945, 11.033, 0.0], [0.0, 0.0, 25.0]], "atoms": ["Ta1 0.00 0.00 0.00", "Cl2 1.20 2.16 -0.55", "Cl3 -2.23 1.03 -0.33", "Cl4 -0.22 0.90 2.14", "Cl5 -1.08 -2.02 0.35", "Hf6 -1.86 0.84 -2.91", "O7 -0.07 -0.11 -1.87", "O8 -7.60 0.62 -0.89", "Hf9 -7.94 0.54 -3.12", "Cl 2.03 -1.04 0.52", "H -8.30 0.25 -0.32", "H -7.42 1.52 -0.59", "O -7.88 0.33 -5.16", "O -0.79 -0.06 -4.41", "O -0.52 2.40 -3.11", "O -3.60 0.88 -4.09", "O -5.91 1.13 -3.08", "O -9.17 -1.07 -2.50", "O -6.82 -1.27 -3.27", "O -2.74 -1.11 -2.71", "Hf 0.93 -1.02 -3.56", "O -2.92 2.76 -2.54", "O -9.99 0.98 -3.90", "O -8.45 2.66 -2.63", "O -0.30 -2.58 -3.06", "Hf 1.44 2.96 -3.32", "H -4.27 -1.36 -0.75", "O -5.05 -1.35 -1.31", "Hf -4.83 -0.73 -3.22", "Hf -9.63 1.12 -6.02", "Hf -8.07 -2.88 -2.98", "Hf -1.66 4.26 -3.20", "Hf -4.71 2.72 -3.54", "O -1.93 1.44 -6.41"]}, "run_times": ["the ground state of a slab in VASP, in PBEsol and then r²SCAN and then HSE06, with its answer to a field (132 atoms): 3,702 s on 16 vCPUs (AMD EPYC).", "a core hole of a slab in VASP, in PBEsol and then r²SCAN and then HSE06, 9 runs (132 atoms): 1,996 to 3,989 s each on 16 vCPUs (AMD EPYC, Intel Xeon)."]}